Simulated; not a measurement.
{"formula": "SrAg10Zn2", "space_group": "Fmmm", "property": "orbital make-up of the electronic states", "method": {"name": "r²SCAN, with Löwdin's projections of the states", "program": "our DFT code", "known_error": "In our tests on 61 crystals, our DFT code and VASP agreed within 0.05 eV on a centre and 1 point on a share nine times in ten, but another choice of orbitals often changes a share by 10 to 60% of itself, and typically moves a centre by 0.1 eV, or by 0.3 for an early metal's d and 0.7 for a metal's p."}, "notes": ["Our DFT code projects the states on free atoms' orbitals, made orthogonal by Löwdin's method, and our own script averages over energy, so counts and shares are approximate.", "A shell's centre is the mean energy of the middle 80% of its filled states, over all its element's atoms, and its marks are the means around their 10% and 90% points. Its count includes its share of the bonds, so a formally empty shell has one too.", "In our tests against measurement (in arXiv:1505.05245 and arXiv:2007.11150), r²SCAN put the d states of Zn and Cd 1.6 to 3.2 eV too high.", "Energies are from the Fermi level, and states are counted down to −12 eV, or −17 for Zn 3d. A shell may have gaps between its marks, so its centre is a mean and needn't be a level. Weight in a distant band can pull a mark far out, and the centre too.", "Densities of states are of both spins, and are converged to about 5%, except beside narrow peaks and in dips. Those at the Fermi level are averaged over about 0.1 eV, so beside a steep edge they take in its tail.", "The empty d shell of Sr is projected on for the shares, and not for the counts.", "The d shell of Sr is wide enough to take in part of the neighbours' states, so its weight at the Fermi level can be too high."], "caution": "Some of these results are doubtful; see the notes after them.", "structure": {"cell": {"a": 5.379, "b": 13.266, "c": 13.572}, "sites": [["Sr", "4a", 0, 0, 0], ["Ag", "8e", 0.25, 0.25, 0], ["Ag", "16m", 0, 0.1085, 0.3842], ["Ag", "16m", 0, 0.1737, 0.1781], ["Zn", "8d", 0.25, 0, 0.25]], "relaxed_in": "r²SCAN", "starting_structure": "a calculated one from the Alexandria database"}, "values": {"filled_shells": {"Ag 4d": {"electrons_per_atom": 9.9, "centre_eV": -4.9, "lower_mark_eV": -6.1, "upper_mark_eV": -3.7}, "Zn 3d": {"electrons_per_atom": 10.0, "centre_eV": -7.67, "lower_mark_eV": -8.0, "upper_mark_eV": -6.9}}, "states_at_the_fermi_level_per_eV_per_atom": 0.28, "mean_states_per_eV_per_atom_in_ranges_from_the_fermi_level": {"−1.5 to 0 eV": 0.27, "−0.3 to 0 eV": 0.3, "0 to 0.3 eV": 0.3, "0 to 1.5 eV": 0.33}, "shares_at_the_fermi_level_percent": {"Sr 4d": 14, "Ag 4d": 10, "the rest": 76}, "states_at_the_fermi_level_per_eV_per_atom_of_its_element": {"Sr 4d": 0.53, "Ag 4d": 0.035, "Zn 3d": 0.007}}, "ground_state": {"method": "r²SCAN", "program": "our DFT code", "energy_above_hull_meV_per_atom": 11, "magnetic_order": "none"}, "notes_on_the_results": {"notes": ["Within 1.5 eV of the Fermi level the density of states, per eV and atom and averaged over about 0.1 eV, is highest (0.38) at +0.95 eV. Within 1.5 eV of the Fermi level it is lowest (0.26) at −0.85 eV.", "The rest of the states lies in shells that aren't named, such as most elements' outer s, or in no orbital, as between the atoms. At the Fermi level it is so large that the named shells are a poor description. Most metals' empty p shells aren't projected on, so their neighbours' counts and shares take in part of that weight."]}, "run_times": {"this_property": ["Our DFT code, r²SCAN single point with density of states, 2 runs (13 atoms, 8×8×8 k-mesh, 14×14×14 k-mesh for the density of states): 1.8 to 3.6 min each on 16 vCPUs (Intel Xeon).", "Of these, the runs added for the analysis of the shells (methods run: r²SCAN) used 29 vCPU-minutes.", "Of these, the runs added for the analysis of the Fermi level (methods run: r²SCAN) used 58 vCPU-minutes.", "A calculation may also rest on runs that weren't added for it."]}}